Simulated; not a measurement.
{"formula": "Pb5ZrTi4O15", "space_group": "Cmm2", "property": "point defect", "of": {"defect": "Nb on Zr's site"}, "method": {"name": "r²SCAN supercell at one k-point, searched from several starting structures in PBEsol, relaxed in VASP, given its energies by single points in our DFT code, corrected for its size, and set against HSE06's band edges", "program": "VASP 6.6.1 for the supercells' structures, with our DFT code for their energies, our DFT code for the band edges and the permittivity, and pydefect 0.10.1 for the correction", "known_error": "Twenty donors' levels were 0.15 eV from measured ones on average, but the seven deeper than 0.1 eV were 0.4 off and the worst 1.4; formation energies were 0.5 eV off for Schottky and Frenkel pairs, nearly all in halides, and a like calculation of neutral oxygen vacancies was 0.8 eV off. All those tests but the oxygen vacancies' had VASP's energies for the supercells, and not our DFT code's. The cells weren't relaxed again in our DFT code, which would usually change the energies only slightly."}, "notes": ["Charges from +1 to −1 were calculated, in a supercell of 100 atoms whose images lie 10.4 Å apart. There, at one mean-value k-point, away from Γ, VASP relaxed ten defect structures with PBEsol, and then, with r²SCAN, the best at each charge that the defect held. A relaxation stops, often at its first step in the second functional, once it is predicted to gain under 4 meV more in the first or 8 meV in the second, and that gain is counted. One that runs out of steps may have up to 50 meV left. The size correction (after Kumagai and Oba) uses a static permittivity of 19 to 84 by axis.", "Only the nearest neighbours are listed, so longer bonds may be left out. In such a compound of Pb and Ti, HSE06's gap may be too wide as well as too narrow, and the levels' depths err with it. The edges' error also passes into the formation energies of charged states, and of those with a shallow or localised carrier.", "The remaining notes are on the crystal's structure and ground state.", "The gap in r²SCAN is typically 20 to 30% too narrow, by our tests."], "caution": "Some of these results are doubtful; see the notes after them.", "structure": {"cell": {"a": 5.526, "b": 27.645, "c": 4.381}, "sites": [["Pb", "2a", 0, 0, 0], ["Pb", "4e", 0, 0.2004, -0.0056], ["Pb", "4e", 0, 0.3974, 0.9962], ["Zr", "2b", 0, 0.5, 0.4433], ["Ti", "4e", 0, 0.1025, 0.4478], ["Ti", "4e", 0, 0.2991, 0.4461], ["O", "2b", 0, 0.5, 0.8924], ["O", "4c", 0.25, 0.25, 0.3507], ["O", "4e", 0, 0.103, 0.8459], ["O", "4e", 0, 0.2997, 0.8443], ["O", "8f", 0.2403, 0.0529, 0.3517], ["O", "8f", 0.2484, 0.3485, 0.3477]], "relaxed_in": "r²SCAN", "starting_structure": "a calculated one from the Materials Project"}, "values": {"host_band_gap_eV": 3.21, "stable_charges": [1, 0], "further_charges_may_be_stable": true, "transition_levels": [{"charges": "+1/0", "above_valence_band_eV": null, "below_conduction_band_eV": null}], "formation_energy_with_fermi_level_at_valence_band_top_eV": {"+1": -1.99, "0": null}, "formation_energy_with_fermi_level_in_mid_gap_eV": -0.38, "growth_for_these_energies": {"favours_the_defect": "most", "chemical_potentials_from_elements_at_0_K_eV": {"Nb": -4.46, "Zr": -6.24}, "in_equilibrium_with": ["the phases into which the crystal would decompose, in its place", "elemental Pb", "solid PbO from the Materials Project", "solid ZrO₂ from the Materials Project", "solid Pb₁₄Nb₁₀O₃₉ from the Materials Project"]}, "unpaired_electrons": {"+1": 0, "0": 1}}, "ground_state": {"method": "r²SCAN", "program": "our DFT code", "energy_above_hull_meV_per_atom": 10, "magnetic_order": "none"}, "notes_on_the_results": {"notes": ["Aligned by the mean electrostatic potential, HSE06's valence-band top lies 0.38 eV below r²SCAN's, and its conduction-band bottom 0.53 eV above r²SCAN's, whose gap is 2.29 eV with the supercell's settings. These values leave out spin–orbit coupling, which narrows the ground state's gap by 0.03 eV. Unless it is said below, a deep level stays put while those edges move, so its depth changes by that edge's shift.", "The formation energies and levels are from single points in our DFT code with r²SCAN, at the same k-point, on the structures that VASP relaxed: the perfect cell's and the defect's at charges of +1, 0 and −1, and also as the trapped electron distorts it. The elements' energies are our DFT code's too, as the chemical potentials are. The structures, the spins and the orbitals that decide which states count are VASP's. So are r²SCAN's own gap and band edges above.", "It isn't known whether the defect can turn negative.", "At a charge of +1, it has 5 O at 1.86 to 2.01 Å, where Zr had 5 O at 1.97 to 2.09 Å. At a charge of 0 the defect has the localised electron. 42% of its orbital is on one Nb, with 32% in all on four Ti nearby. The Nb's 6 bonds to O, of 1.86 to 2.33 Å, lengthen by between 0.00 and 0.03 Å.", "These energies put the crystal 10 meV per atom above its competing phases of other formulas, which is within the functional's error, so it is taken as level with them, which narrows the chemical potentials' range or fixes them.", "Where Nb has a partly filled d or f shell, its levels are less sure, since r²SCAN misplaces such a shell. At a charge of −1 the extra electrons spread widely from each of the search's usual starting structures that settled in PBEsol, whose conduction band lies too low. So four distorted starting structures were relaxed again at a k-point where that band lies 0.21 eV higher. None gave a settled structure with those electrons localised in the gap. A DX centre isn't ruled out.", "These further numbers aren't settled. The distortion that traps the electron costs 0.40 eV, so that its light would peak at 2.71 eV.", "At a charge of 0 the electron is loosely trapped. In our tests such ones came out up to 1.1 eV deeper than in HSE06, so that charge's energy and levels aren't settled.", "These numbers aren't settled, and are only for information. With the Fermi level at the valence-band top, the formation energy came out at 1.12 eV at a charge of 0. A localised carrier's energy is from an orbital of the distorted cell without it, and moves with its band edge from r²SCAN to HSE06. Counted from the valence-band top, the runs put the level (+1/0) at 3.11 eV.", "O₂ is taken as no richer than at 1000 K and 1 bar, and all else is at 0 K. With the Fermi level less than 1.99 eV above the valence-band top its energy is below zero, so it would form until it had pushed the Fermi level back."]}, "run_times": {"this_property": ["Our DFT code, r²SCAN single point (25 atoms, 30 k-points): 22 s on 4 vCPUs (AMD EPYC).", "Our DFT code, HSE06 single point with band energies (25 atoms, 30 k-points, bands at 4 k-points): 4.1 min on 16 vCPUs (AMD EPYC).", "Our DFT code, r²SCAN single point with band energies (25 atoms, 72 k-points, bands at 4 k-points): 44 s on 4 vCPUs (AMD EPYC).", "Our DFT code, r²SCAN DFPT Γ-point phonons, permittivity and Born charges with their ground state (25 atoms, 30 k-points, further k-points of its own for the field's response): 2.4 min on 16 vCPUs (AMD EPYC).", "Our DFT code, r²SCAN DFPT Γ-point phonons with their ground state (25 atoms, 100 k-points): 3.1 min on 16 vCPUs (AMD EPYC).", "pydefect, finite-size charge corrections, 17 runs: 2 to 7 s each on 4 vCPUs, summing to 56 s.", "Our DFT code, r²SCAN single point, 5 runs (100 atoms, 1 k-point): from 61 s (charged cell) to 3.1 min (spin-polarised) on 4 vCPUs (Intel Xeon), summing to 9.3 min.", "Our DFT code, r²SCAN single point with band energies (25 atoms, 72 k-points, bands at 14 k-points): 1.7 min on 4 vCPUs (Intel Xeon).", "Its runs, timed or not, include those on the perfect crystal, and any on an element, but not those behind its hull of competing phases."]}}